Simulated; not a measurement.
{"formula": "MgZn7O8", "space_group": "P3m1", "property": "point defect", "of": {"defect": "Zn on Mg's site"}, "method": {"name": "HSE06 supercell at one k-point, with the atoms held where r²SCAN left them after a search in PBEsol, and corrected for its size", "program": "VASP 6.6.1, with our DFT code for the band gap and the permittivities, and pydefect 0.10.1 for the correction", "known_error": "This sort of defect wasn't checked systematically, but donors' levels deeper than 0.1 eV were 0.3 eV from measured ones on average, and anion vacancies' 0.5 eV."}, "notes": ["Charges from +2 to −2 were calculated, in a supercell of 96 atoms whose images lie 10.4 Å apart. There, at one mean-value k-point, away from Γ, VASP relaxed 14 defect structures with PBEsol, and then, with r²SCAN, the best at each charge that the defect held. A relaxation stops, often at its first step in the second functional, once it is predicted to gain under 4 meV more in the first or 8 meV in the second, and that gain is counted. One that runs out of steps may have up to 50 meV left. The size correction (after Kumagai and Oba) uses a static permittivity of 8.2 to 9.1 by axis.", "VASP then ran HSE06 on one of the defect's structures and on the perfect cell, with the atoms held. Those are the states that were stable in r²SCAN or might become so, and the hybrid hasn't tested any other charge. The valence-band top is the perfect cell's highest level, moved by r²SCAN's step from its k-point to the true top, and the gap of 2.8 eV is HSE06's by our DFT code.", "An electron that might trap itself beside it wasn't sought. Only the nearest neighbours are listed, so longer bonds may be left out.", "The remaining notes are on the crystal's structure and ground state.", "The gap of an oxide of Zn, Cd, In or tetravalent Sn in r²SCAN is often half the real one."], "caution": "Some of these results are doubtful; see the notes after them.", "values": {"host_band_gap_eV": 2.82, "stable_charges": [0], "transition_levels": []}, "structure": {"cell": {"a": 6.478, "c": 5.199}, "sites": [["Mg", "1a", 0, 0, 0], ["Zn", "1b", "1/3", "2/3", 0.4987], ["Zn", "3d", 0.5007, 0.4993, 0.998], ["Zn", "3d", 0.8332, 0.1668, 0.5005], ["O", "1a", 0, 0, 0.3792], ["O", "1b", "1/3", "2/3", 0.8799], ["O", "3d", 0.5001, 0.4999, 0.3796], ["O", "3d", 0.8342, 0.1658, 0.8809]], "relaxed_in": "r²SCAN", "starting_structure": "a calculated one from the Materials Project"}, "ground_state": {"method": "r²SCAN", "program": "our DFT code", "energy_above_hull_meV_per_atom": 12, "magnetic_order": "none"}, "notes_on_the_results": {"notes": ["The defect is neutral at every Fermi level, with no level found in the gap. No positive state was found to be stable in the gap. No negative state was found to be stable in the gap.", "Counting from the valence-band top, the study from r²SCAN's energies, in the same gap, has no level in the gap.", "At a charge of 0, it has 4 O at 1.97 Å, where Mg had 4 O at 1.96 Å.", "HSE06 often makes so wide a gap too narrow, by a few tenths of an eV or, in the widest, by over 2 eV, so levels may lie further from one edge or both than is given, and one just inside the true gap may be missed."]}, "run_times": {"this_property": ["Our DFT code, r²SCAN single point (16 atoms, 60 k-points): 10 s on 4 vCPUs (Intel Xeon 6975P-C).", "Our DFT code, HSE06 single point (16 atoms, 60 k-points): 25 s on 16 vCPUs (AMD EPYC).", "Our DFT code, r²SCAN single point with band energies (16 atoms, 150 k-points, bands at 4 k-points): 10 s on 4 vCPUs (AMD EPYC).", "Our DFT code, r²SCAN DFPT Γ-point phonons, permittivity and Born charges with their ground state (16 atoms, 150 k-points, further k-points of its own for the field's response): 1.8 min on 16 vCPUs (Intel Xeon).", "pydefect, finite-size charge corrections, 13 runs: 2 to 3 s each on 4 vCPUs, summing to 33 s.", "Its runs, timed or not, include those on the perfect crystal, and the semilocal search for the defect's structures."]}}